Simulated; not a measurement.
{"formula": "MnAlGe", "space_group": "P4/nmm", "property": "barrier to an atom's migration", "of": {"atom": "Mn", "mechanism": "vacancy", "path": "the easiest"}, "method": {"name": "r²SCAN in a supercell, on paths from nudged elastic bands in the learned potential PET-OMat", "program": "The DFT code, with UPET 0.3.1 and ASE 3.30 for the paths"}, "notes": ["The barrier is the least energy, above the lowest form of one isolated vacancy, at which the hops that were found join into an endless path. The energy to make the vacancy, its binding to other defects, and zero-point motion are left out.", "The supercell has 48 atoms and repeats every 9.8 Å, with the crystal's lattice held. The vacancy is neutral, since the crystal is a metal.", "The potential's own figures and the size corrections come from structures that the learned potential PET-OMat relaxed and DFT didn't. The potential was trained on PBE.", "Only hops between Mn's own sites were tried, though in an alloy a path through another element's may be lower.", "Each energy has its own size correction, for the strain between the defect and its periodic copies, which the potential finds in a cell of 288 atoms.", "For such a defect a potential can be much farther from DFT than for a simple ion in a salt. PET-OMat takes no spins as input, and learned mostly from parallel ones.", "The search follows a limited number of forms and hops, and can miss a lower path.", "Fixed settings of the search for hops, unless a run says otherwise: BFGS relaxes the defect's forms to 0.015 eV/Å or for 150 steps, whichever comes first. Each hop is first relaxed halfway along, in up to 5 of the roomiest ways past the atoms in between. Only hops that may bear on a barrier, and a few more, get a band, by one of those ways. Another way gets one only if its middle lies below that band's top, so a lower way can be missed. A band starts with 5 to 9 images between its ends, and has springs of 1 eV/Å² and the improved tangent. FIRE moves it to 0.3 eV/Å or for 25 steps, and then, with its top image climbing and looser limits for the others, to 0.04 eV/Å or for 80 steps. A band that passes a resting place is split there. A top image that hasn't settled is then moved on its own, by BFGS. A hop is given up if its ends relax to other places, if over 0.12 eV/Å is left on its top image, or if an atom jumps over 2.2 Å between images. In a larger cell BFGS relaxes each form and saddle to 0.01 eV/Å or for 110 steps, with a saddle kept from moving along its band. Any band still running 120 minutes into the search is stopped, and so is any relaxation at 180 minutes.", "Fixed settings of DFT's correction of a hop: it takes up to 10 quasi-Newton steps, which start from the potential's force constants and move no atom over 0.2 Å. They end once the next is predicted to change the energy by under 0.02 eV, or 0.06 after the last that is allowed, and that change is added. A saddle whose first forces reach 0.15 eV/Å (rms) is also tested by a step off it, if any step is left.", "The remaining notes are on the crystal's structure and ground state.", "r²SCAN can give a metal moments that are too large, or that the real one lacks, and can choose the wrong order."], "structure": {"origin_choice": 2, "cell": {"a": 3.859, "c": 5.981}, "sites": [["Mn", "2a", 0.75, 0.25, 0], ["Al", "2c", 0.25, 0.25, 0.2997], ["Ge", "2c", 0.25, 0.25, 0.7182]], "relaxed_in": "r²SCAN", "starting_structure": "a measured one from the Crystallography Open Database"}, "values": {"barrier_eV": 1.78, "path_crosses_the_crystal": "in the ab plane", "hops_calculated_in_DFT": [{"between": "two Mn sites", "length_Å": 2.73, "direction": "along ⟨110⟩", "saddle_above_the_lowest_form_eV": 1.78}], "neighbours_of_the_moving_atom": {"at_the_limiting_saddle": "2 Ge at 2.38 Å and 2 Al at 2.47 Å", "nearest_other_atom_there": "Mn at 2.99 Å", "nearest_Ge_there_had_they_not_moved": "2.17 Å", "nearest_Ge_when_it_is_on_its_lattice_site": "4 at 2.56 Å"}, "size_correction_in_the_barrier_eV": 0.05, "by_the_learned_potential_alone": {"barrier_eV": 1.72, "energies_along_the_limiting_hop_without_size_correction_eV": [0.0, 0.38, 1.26, 1.67, 1.28, 0.39, 0.0], "limiting_hop_bows_by_Å": 0.0}}, "ground_state": {"method": "r²SCAN", "program": "dft", "energy_above_hull_meV_per_atom": 20, "magnetic_order": "ferromagnetic"}, "notes_on_the_results": {"notes": ["The supercell's net moment is 36.0 μB with the vacancy at rest, and 38.1 at the saddle, where the moving Mn has 3.4. Each was started from one pattern of spins, and other states of the spins or orbitals, which weren't searched, could shift the barrier.", "On the potential's vacancy and saddle, r²SCAN found forces of 0.16 eV/Å (rms). Relaxing them in r²SCAN moved atoms by up to 0.07 Å. That took 2 steps for the vacancy and 1 step for the saddle.", "Of 3 candidate hops, the potential has a finished band for each. With no correction for the cell's size, it has the limiting hop's top at 1.67 eV. The lowest hops that this calculation left to the potential are one of 5.98 Å along c, with its top at 3.68 eV; one of 3.86 Å along a, at 3.74 eV.", "No barrier is given for all three directions, since the lowest path that was found between Mn's own sites needs a hop of 5.98 Å, while Ge's lie 2.56 Å from them, so that a cycle of jumps through those, which isn't tried, may be lower.", "In the supercell the potential has 1.67 eV for the saddle that limits its own easiest path, and on the same structures, with no atom moved, a second potential, MACE-MPA-0, has 1.33 eV."]}, "run_times": {"this_property": ["The learned potential PET-OMat, relaxations and nudged elastic bands for a vacancy's hops, then single points of the smaller cell in MACE-MPA-0 (47 atoms, at least 3 paths, minima and saddles relaxed again with 287 atoms): 3.5 min on 16 vCPUs (AMD EPYC).", "The learned potential PET-OMat, finite-difference Hessian to precondition DFT's steps, 2 runs (47 atoms): 36 to 37 s each on 4 vCPUs (AMD EPYC).", "r²SCAN single point, 6 runs (47 atoms, 72 k-points, spin-polarised): 68 s to 3.7 min each on 16 vCPUs (AMD EPYC), summing to 9.8 min.", "Together these used 3.6 vCPU-hours."]}}